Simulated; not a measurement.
{"formula": "HfTi6Sn4", "space_group": "R-3m", "property": "altermagnetism and spin splitting", "method": {"name": "r²SCAN", "program": "dft", "known_error": "Its classing of a given order agreed with a second analysis for all 137 antiferromagnets in our tests, so it is as sure as the calculated order and structure."}, "notes": ["The values leave out spin–orbit coupling.", "The remaining notes are on the crystal's structure and ground state.", "r²SCAN can give a metal moments that are too large, or that the real one lacks, and can choose the wrong order."], "caution": "The crystal's structure or ground state is in some doubt; see the notes after the results.", "structure": {"cell": {"a": 5.727, "c": 22.515}, "sites": [["Hf", "3a", 0, 0, 0], ["Ti", "18h", 0.1622, 0.8378, 0.439], ["Sn", "6c", 0, 0, 0.1259], ["Sn", "6c", 0, 0, 0.332]], "relaxed_in": "r²SCAN", "starting_structure": "a calculated one from the Open Quantum Materials Database"}, "values": {"is_altermagnet": false, "largest_spin_moment_within_a_sphere_μB": 0.7}, "ground_state": {"method": "r²SCAN", "program": "dft", "energy_above_hull_meV_per_atom": 14, "magnetic_order": "antiferromagnetic", "kind_of_order_is_decided_in_this_method": false}, "notes_on_the_results": {"notes": ["In the calculated order, spins are parallel out to 2.94 Å, and opposed in all of the Ti–Ti pairs at 3.18 Å and in all at 4.23 Å. The real crystal's pattern can be another.", "It isn't an altermagnet, since a translation takes one spin's atoms to the other's, which makes the two spins' bands the same at every k-point. None of the orders that were searched is one.", "The remaining notes are on the crystal's structure and ground state.", "The magnetic order is undecided, since the lowest states are too close to rank with confidence."]}}